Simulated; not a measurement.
{"reaction": "[Fe(H₂O)₆]²⁺ + C₃H₄N₂ ⇌ [Fe(C₃H₄N₂)(H₂O)₅]²⁺ + H₂O", "what": "Binding of C₃H₄N₂, to give Fe(II) with 1 × pyrazole, at a net charge of +2", "ligand": {"name": "pyrazole", "as_a_neutral_molecule": "C₃H₄N₂", "SMILES_without_its_movable_protons,_and_with_its_donors_numbered": "c1cc[n-:1][n:2]1"}, "about": "An equilibrium in water at 25 °C and infinite dilution, of the sort that decides what wet etches, cleans and polishes dissolve and keep in solution. A complex here has one central atom, and is given in its lowest form found, with whatever number of bound waters that has. Ions and ligands are crossed to fill series, so many of these species would really precipitate, polymerise or react further, or form too slowly to be seen, and none of that is considered.", "series": ["Binding of C₃H₄N₂, to give M(II) with 1 × pyrazole, at a net charge of +2", "Binding of L, with a charge of 0, to give Fe(II) with 1 × L, at a net charge of +2", "Binding of C₃H₄N₂, to give Fe(II) with n × pyrazole, at a net charge of +2"], "method": {"solvent": "There are two models of the water, both inside a continuum. The fuller one gives each solute 12 explicit outer waters, beyond any that are bound to its centre. The other has no outer waters. The continuum has no hydrogen bonds, and hydrates small or highly charged ions too weakly, so without outer waters a reaction that neutralises charge is often too favourable by many powers of ten.", "structures": "The learned potential OrbMol-v2, with a cheap continuum and corrections from DFT, searched the number of bound waters, the donors, the protons' places, the shape and the conformation. The lowest forms were then relaxed in B3LYP-D4 by PySCF, in C-PCM water with SMD's radii, with def2-SVP on H to F, def2-TZVP on heavier atoms (less the main groups' f functions), and diffuse functions on N, chalcogens and halogens. They were ranked by their free energy in ωB97M-V, the main method, less 8 kJ/mol for each bound water, which is our estimate of its gain from outer waters. The lowest was given outer waters, as were any close second and any likely form with one or two more bound waters, which may last only among outer ones. The lowest of those was then taken, by that method and the potential's vibrations, or by DFT's own where those were in doubt. It's used in every method. The model with no outer waters uses the form from which that cluster was begun, which needn't be its own lowest. Except under its clusters, a species is described below as it is with no outer waters.", "outer_waters": "The learned potential searched about 250 arrangements of the outer waters on that form, and B3LYP-D4 relaxed the whole of the likeliest cluster in which the solute keeps its protons and ligands. Its vibrations are from one-sided differences of DFT's forces, less the potential's estimate of their anharmonic error. A solute X has the chemical potential of X(H₂O)₁₂, less that of (H₂O)₁₂ at a twelfth of the liquid's concentration. One minimum so stands for the liquid's many arrangements. Bound waters may come off as it relaxes, which leaves more than 12 outer ones, and those further ones are subtracted at water's own chemical potential. The solute's conformation isn't searched again among the waters, so it may keep an inner hydrogen bond that they would really open. A free ligand, or an ion with only water's ligands, usually has the mean of two or three independent searches. Any CCSD(T) value with outer waters is ωB97M-V's, plus what CCSD(T) changes in the reaction without them, in which each proton is for this counted as H₃O⁺ less H₂O. There is none if a species has another form among the waters.", "free_energies": "All methods share the terms for nuclear motion: a rigid rotor with B3LYP-D4's unscaled harmonic vibrations, from differences of its forces, with Grimme's free-rotor entropy for modes under about 100 cm⁻¹. Small imaginary wavenumbers, which waters' nearly free turns often give, count as real. The terms include the spin's multiplicity and the symmetry number, which for a complex and its clusters is that of its donors on the nearest ideal polyhedron, halved if it's chiral and its ligand isn't. A linear complex has the whole molecule's, if that is larger. Other forms, conformers and orbital degeneracy aren't counted. Solutes are at 1 mol/L, and water is the pure liquid.", "energies": "Final energies are single points by PySCF, in the def2-TZVPD basis with density fitting, in SMD's continuum of water at 25 °C, with SMD18's radii for Br and I and at least 2 Å for each metal. Elements past Kr have def2's scalar-relativistic core potentials, and there is no other relativity, no spin–orbit coupling and no counterpoise correction. The second continuum is C-PCM, with 1.2 times the van der Waals radii (1.32 Å for H, and at least 2.4 Å for metals) and no surface tensions. The values in a vacuum are on the same structures. There most ions with two or more negative charges don't bind their last electrons, which only the basis holds in. Open shells are unrestricted. Several fillings of the centre's open shell were tried where its levels lie close.", "water": "With outer waters, a water molecule's chemical potential is the step from (H₂O)₁₂ to (H₂O)₁₃, by the means of about 16 searches of each. Without them, it's that of one molecule in the continuum, at 55.34 mol/L.", "properties": "Charges, spins and Wiberg's bond orders are of ωB97M-V's orbitals in SMD, in intrinsic atomic orbitals that are built on the free atoms' Hartree–Fock orbitals. The frontier levels are that calculation's too, where the lowest empty one is often a diffuse state, and the dipole is about the centre of mass.", "tests": "Of 464 species that were searched again with twice the starts, 13 came out over 14 kJ/mol lower with outer waters, which is 2.5 powers of ten in a constant, and 13 as much higher. The largest fall was 25 kJ/mol. Of 925 searches of outer waters on ions that had several, 1 ended over 25 kJ/mol above their middle one, or the lower of two. Such a stray is left out, but wouldn't be noticed in a complex with a ligand, which nearly always has only one. In 189 reactions with no outer waters, ωB97M-V/def2-QZVPPD was 2.9 kJ/mol from the main method on average (4.2% of their free energies' mean size). In 189 reactions with no outer waters, ωB97M-V by Psi4 was 0.9 kJ/mol from the main method on average (1.3% of their free energies' mean size).", "runs": "The runs below include those on rival forms, whose warnings needn't apply to the forms that are used."}, "results": [{"model": "with 12 outer waters", "equation": "[Fe(H₂O)₆]²⁺ + C₃H₄N₂ ⇌ [Fe(C₃H₄N₂)(H₂O)₅]²⁺ + H₂O", "known_error": "Against 553 binding constants that were measured, or follow from measured constants, ωB97M-V's values with 12 outer waters were 2.5 powers of ten off on average (50% of their mean size), with a mean error of +1.8. The other methods' average misses were: PBE0-D3(BJ) 3.3, r²SCAN-D4 2.9, CCSD(T) 2.5 (on 131). Between like-charged cases that differ only in the ion or the ligand, the 2741 changes were off by 67% of their measured mean size, and 92% of the 1754 of a power of ten or more had the right sign. Within one oxidation state, the 2708 changes were off by 67% of their measured mean size, and 92% of the 1736 of a power of ten or more had the right sign. The check of ωB97M-V, whose marks were 2 powers of ten, 50% and 85%, was missed. For the 270 with a ligand that we class, like this one, as binding by one donor, the mean error was +0.3, with a standard deviation of 1.9. For the 78 with this case's charges, the mean error was +2.4, with a standard deviation of 1.8. For the 8 with this ion, the mean error was +4.6, with a standard deviation of 3.8. Too few have this ligand to give an error for those.", "scatter": "Independent searches of one solute's outer waters scatter by about 6 kJ/mol, which here is a standard deviation of about 1.3 in the value.", "log₁₀ K of binding": {"ωB97M-V": 2.6, "PBE0-D3(BJ)": 3.0, "r²SCAN-D4": 2.8}, "agreement": "The 3 methods agree in sign, and span 0.4, or 15% of ωB97M-V's value. They share the structures and the model of the water, whose errors aren't in that spread."}, {"model": "with no outer waters", "equation": "[Fe(H₂O)₆]²⁺ + C₃H₄N₂ ⇌ [Fe(C₃H₄N₂)(H₂O)₅]²⁺ + H₂O", "known_error": "Against 553 binding constants that were measured, or follow from measured constants, ωB97M-V's values with no outer waters were 9.3 powers of ten off on average (185% of their mean size), with a mean error of +9.3. The other methods' average misses were: PBE0-D3(BJ) 10.0, r²SCAN-D4 10.1, LC-ωPBE-D3(BJ) 10.4, CCSD(T) 9.1 (on 188). Between like-charged cases that differ only in the ion or the ligand, the 2741 changes were off by 121% of their measured mean size, and 93% of the 1754 of a power of ten or more had the right sign. Within one oxidation state, the 2708 changes were off by 120% of their measured mean size, and 93% of the 1736 of a power of ten or more had the right sign. The check of ωB97M-V, whose marks were 2 powers of ten, 50% and 85%, was missed. For the 270 with a ligand that we class, like this one, as binding by one donor, the mean error was +6.9, with a standard deviation of 5.1. For the 78 with this case's charges, the mean error was +4.3, with a standard deviation of 3.5. For the 8 with this ion, the mean error was +8.9, with a standard deviation of 8.7. Too few have this ligand to give an error for those.", "log₁₀ K of binding": {"ωB97M-V": 1.5, "PBE0-D3(BJ)": 2.2, "r²SCAN-D4": 1.7, "LC-ωPBE-D3(BJ)": 2.5}, "agreement": "The 4 methods agree in sign, and span 1.0, or 67% of ωB97M-V's value. They share the structures and the model of the water, whose errors aren't in that spread.", "in_another_continuum": {"ωB97M-V in C-PCM": 2.3}}], "free_energy's_parts_kJ_per_mol": {"ωB97M-V energy in a vacuum": -110.6, "ωB97M-V SMD solvation": 84.2, "B3LYP-D4 nuclear motion, with spin and symmetry": 17.7, "total with no outer waters": -8.6, "ωB97M-V change to the model with outer waters": -6.5, "total with 12 outer waters": -15.1}, "species": [{"species": "[Fe(H₂O)₆]²⁺", "spin": "quintet", "spins_tried": ["quintet"], "ωB97M-V_⟨S²⟩": 6.005, "coordination_number": 6, "shape": "octahedral", "bonds_to_the_centre": [{"donor": "H₂O", "B3LYP-D4_lengths_Å": [2.141, 2.148, 2.154, 2.154, 2.155, 2.157], "ωB97M-V_bond_orders": [0.17, 0.17, 0.16, 0.16, 0.16, 0.16]}], "ωB97M-V_charges_e": {"Fe": 1.45, "H₂O, on average": 0.09}, "ωB97M-V_spin_on_the_centre": 3.8, "most_positive_proton": {"on": "O", "ωB97M-V_charge_e": 0.437, "B3LYP-D4_bond_length_Å": 0.971}, "ωB97M-V_levels_eV": {"highest filled": -8.986, "lowest empty": 0.289}, "ωB97M-V_dipole_D": 6.34, "ωB97M-V_SMD_solvation_energy_kJ_per_mol": -913.9, "B3LYP-D4_zero_point_energy_kJ_per_mol": 380.4, "symmetry_number": 24, "searched": {"relaxations by the learned potential": 264, "constitutions ranked by DFT": 10, "forms that DFT began to relax": 6}, "other_forms": [{"form": "[Fe(H₂O)₅]²⁺", "spin": "quintet", "shape": "trigonal bipyramidal", "donors": {"H₂O": 5}, "free_energy_above_it_with_no_outer_waters_kJ_per_mol": {"ωB97M-V": 20.1, "PBE0-D3(BJ)": 16.0, "r²SCAN-D4": 21.0, "LC-ωPBE-D3(BJ)": 14.2}}], "its_clusters_with_outer_waters": [{"hydrogen_bonds_given_to_the_outer_waters": 12, "hydrogen_bonds_taken_from_them": 2, "ωB97M-V_charge_on_them_e": 0.67, "B3LYP-D4_bonds_to_the_centre_Å": {"H₂O": [2.131, 2.146, 2.166, 2.175, 2.197, 2.209]}, "ωB97M-V_chemical_potential_less_that_with_no_outer_waters_kJ_per_mol": -25.3}, {"hydrogen_bonds_given_to_the_outer_waters": 11, "hydrogen_bonds_taken_from_them": 3, "ωB97M-V_charge_on_them_e": 0.6, "B3LYP-D4_bonds_to_the_centre_Å": {"H₂O": [2.154, 2.155, 2.157, 2.172, 2.178, 2.193]}, "ωB97M-V_chemical_potential_less_that_with_no_outer_waters_kJ_per_mol": -16.6}, {"hydrogen_bonds_given_to_the_outer_waters": 12, "hydrogen_bonds_taken_from_them": 3, "ωB97M-V_charge_on_them_e": 0.61, "B3LYP-D4_bonds_to_the_centre_Å": {"H₂O": [2.089, 2.152, 2.157, 2.18, 2.237, 2.241]}, "ωB97M-V_chemical_potential_less_that_with_no_outer_waters_kJ_per_mol": -15.1}]}, {"species": "C₃H₄N₂", "spin": "singlet", "the_ligands'_movable_protons_are_on": {"ring N": 1}, "most_positive_proton": {"on": "N", "ωB97M-V_charge_e": 0.366, "B3LYP-D4_bond_length_Å": 1.018}, "ωB97M-V_most_negative_donor's_charge_e": -0.34, "ωB97M-V_levels_eV": {"highest filled": -9.419, "lowest empty": 1.356}, "ωB97M-V_dipole_D": 3.29, "ωB97M-V_SMD_solvation_energy_kJ_per_mol": -28.4, "B3LYP-D4_zero_point_energy_kJ_per_mol": 186.8, "symmetry_number": 1, "searched": {"relaxations by the learned potential": 132, "constitutions ranked by DFT": 1, "forms that DFT began to relax": 1}, "its_clusters_with_outer_waters": [{"hydrogen_bonds_given_to_the_outer_waters": 1, "hydrogen_bonds_taken_from_them": 2, "ωB97M-V_charge_on_them_e": -0.06, "ωB97M-V_chemical_potential_less_that_with_no_outer_waters_kJ_per_mol": 16.0}, {"hydrogen_bonds_given_to_the_outer_waters": 1, "hydrogen_bonds_taken_from_them": 2, "ωB97M-V_charge_on_them_e": -0.07, "ωB97M-V_chemical_potential_less_that_with_no_outer_waters_kJ_per_mol": 16.1}, {"hydrogen_bonds_given_to_the_outer_waters": 1, "hydrogen_bonds_taken_from_them": 2, "ωB97M-V_charge_on_them_e": -0.06, "ωB97M-V_chemical_potential_less_that_with_no_outer_waters_kJ_per_mol": 13.5}]}, {"species": "[Fe(C₃H₄N₂)(H₂O)₅]²⁺", "spin": "quintet", "spins_tried": ["quintet"], "ωB97M-V_⟨S²⟩": 6.006, "coordination_number": 6, "shape": "octahedral", "opposite_each_other": ["H₂O and H₂O", "H₂O and H₂O", "H₂O and ring N of C₃H₄N₂"], "bonds_to_the_centre": [{"donor": "ring N of C₃H₄N₂", "B3LYP-D4_lengths_Å": [2.111], "ωB97M-V_bond_orders": [0.22]}, {"donor": "H₂O", "B3LYP-D4_lengths_Å": [2.15, 2.151, 2.158, 2.166, 2.247], "ωB97M-V_bond_orders": [0.16, 0.16, 0.15, 0.15, 0.12]}], "ωB97M-V_charges_e": {"Fe": 1.43, "C₃H₄N₂": 0.12, "H₂O, on average": 0.09}, "ωB97M-V_spin_on_the_centre": 3.79, "the_ligands'_movable_protons_are_on": {"ring N": 1}, "most_positive_proton": {"on": "O", "ωB97M-V_charge_e": 0.437, "B3LYP-D4_bond_length_Å": 0.971}, "ωB97M-V_levels_eV": {"highest filled": -8.914, "lowest empty": 0.374}, "ωB97M-V_dipole_D": 10.05, "ωB97M-V_SMD_solvation_energy_kJ_per_mol": -827.3, "B3LYP-D4_zero_point_energy_kJ_per_mol": 510.3, "symmetry_number": 4, "searched": {"relaxations by the learned potential": 528, "constitutions ranked by DFT": 27, "forms that DFT began to relax": 9}, "other_forms": [{"form": "[Fe(C₃H₄N₂)(H₂O)₄]²⁺", "spin": "quintet", "shape": "trigonal bipyramidal", "donors": {"ring N of C₃H₄N₂": 1, "H₂O": 4}, "the_ligands'_movable_protons_are_on": {"ring N": 1}, "free_energy_above_it_with_no_outer_waters_kJ_per_mol": {"ωB97M-V": 14.0, "PBE0-D3(BJ)": 10.3, "r²SCAN-D4": 13.5, "LC-ωPBE-D3(BJ)": 8.7}}], "B3LYP-D4_harmonic_wavenumbers_cm⁻¹": "13 48 71 81 86 96 101 108 116 120 128 129 136 139 151 196 200 222 242 266 289 296 317 331 347 371 388 391 481 507 544 549 563 611 652 704 781 894 923 936 958 1054 1069 1143 1198 1292 1392 1438 1517 1561 1573 1574 1578 1580 1606 3259 3268 3279 3551 3745 3747 3754 3755 3758 3822 3822 3830 3832 3833", "B3LYP-D4_atoms_Å": "Fe 0.000 0.000 0.000; C -3.566 2.116 -0.874; C -2.996 2.324 -2.127; C -1.751 1.672 -2.067; N -1.575 1.109 -0.863; N -2.686 1.391 -0.158; H -4.518 2.428 -0.449; H -3.423 2.869 -2.965; H -0.980 1.583 -2.830; O -1.244 -0.116 1.868; O 0.882 1.765 0.858; O 1.237 0.061 -1.777; O 1.547 -1.171 0.944; O -0.920 -1.861 -0.560; H 2.460 -1.099 0.622; H -0.868 0.356 2.629; H 2.178 -0.152 -1.677; H 1.838 1.739 1.027; H -1.382 -1.877 -1.414; H 0.722 2.595 0.378; H -1.420 -1.016 2.188; H 1.205 0.854 -2.336; H 1.606 -1.166 1.913; H -2.762 1.048 0.801; H -0.339 -2.640 -0.560", "its_clusters_with_outer_waters": [{"hydrogen_bonds_given_to_the_outer_waters": 10, "hydrogen_bonds_taken_from_them": 3, "ωB97M-V_charge_on_them_e": 0.49, "B3LYP-D4_bonds_to_the_centre_Å": {"ring N of C₃H₄N₂": [2.128], "H₂O": [2.158, 2.168, 2.183, 2.21, 2.215]}, "ωB97M-V_chemical_potential_less_that_with_no_outer_waters_kJ_per_mol": -19.3}], "the_first_cluster's_B3LYP-D4_atoms_Å": "Fe 0.000 0.000 0.000; C -3.520 2.302 -0.574; C -2.841 2.878 -1.643; C -1.592 2.229 -1.669; N -1.518 1.324 -0.687; N -2.694 1.381 -0.038; H -4.512 2.477 -0.163; H -3.200 3.660 -2.308; H -0.751 2.372 -2.343; O -1.316 -0.470 1.678; O 0.937 1.560 1.179; O 1.326 0.575 -1.672; O 1.560 -1.388 0.739; O -0.876 -1.640 -1.095; H 2.292 -1.428 0.075; H -0.977 -0.164 2.560; H 2.165 0.057 -1.617; H 1.531 1.208 1.883; H -0.610 -1.613 -2.043; H 1.474 2.137 0.582; H -1.535 -1.420 1.819; H 1.571 1.522 -1.564; H 1.160 -2.292 0.751; H -2.832 0.768 0.768; H -0.565 -2.497 -0.724; O 2.238 0.005 2.985; H 2.150 -0.669 2.268; H 3.158 -0.021 3.288; O 1.921 3.122 -0.805; H 1.285 3.870 -0.653; H 2.805 3.518 -0.838; O 0.080 -3.655 0.522; H -0.593 -3.617 1.247; H 0.351 -4.580 0.435; O -0.972 2.758 4.662; H -0.938 3.115 3.743; H -0.321 3.275 5.160; O -0.281 0.166 4.104; H -0.493 1.091 4.381; H 0.672 0.157 3.864; O 2.298 -2.855 -3.295; H 1.942 -3.691 -2.959; H 1.508 -2.297 -3.484; O 0.035 4.978 -0.187; H -0.340 4.538 0.612; H 0.386 5.823 0.132; O 3.299 -1.269 -1.346; H 3.042 -1.918 -2.054; H 4.265 -1.195 -1.368; O 0.195 -1.078 -3.555; H 0.564 -0.282 -3.109; H -0.251 -0.768 -4.357; O -1.021 -2.358 4.886; H -1.709 -2.346 5.568; H -0.799 -1.410 4.720; O -1.782 -3.102 2.395; H -1.565 -2.925 3.349; H -2.678 -3.470 2.381; O -0.900 3.443 1.965; H -1.785 3.165 1.682; H -0.302 2.699 1.710"}], "run_times": ["a search by a learned potential (OrbMol-v2, with a cheap continuum), with single points by B3LYP-D4 in C-PCM water in PySCF, 4 runs (3 to 28 atoms): 18 to 736 s each on 8 vCPUs (AMD EPYC).", "relaxation of the likeliest forms by B3LYP-D4 in C-PCM water, in PySCF, 2 runs (19 to 22 atoms): 346 to 1,075 s each on 8 vCPUs (AMD EPYC).", "a search by a learned potential (OrbMol-v2, with a cheap continuum), with single points and forces by B3LYP-D4 in C-PCM water in PySCF, 3 runs (22 to 28 atoms): 222 to 1,371 s each on 8 vCPUs (AMD EPYC, Intel Xeon).", "relaxation of the likeliest forms by B3LYP-D4 in C-PCM water, in PySCF, 2 runs (3 to 9 atoms): 17 to 26 s each on 4 vCPUs (AMD EPYC).", "vibrations by B3LYP-D4 in C-PCM water, in PySCF, 2 runs (3 to 9 atoms): 5 to 80 s each on 4 vCPUs (AMD EPYC, Intel Xeon).", "def2-TZVPD single points in PySCF, in four functionals in SMD water, and in ωB97M-V also in C-PCM and a vacuum, 11 runs (3 to 28 atoms): 11 to 1,313 s each on 4 vCPUs (AMD EPYC, Intel Xeon).", "vibrations by B3LYP-D4 in C-PCM water, in PySCF, 5 runs (16 to 25 atoms): 232 to 1,111 s each on 16 vCPUs (AMD EPYC).", "a search of outer waters by a learned potential (OrbMol-v2, with a cheap continuum), 7 runs (45 to 61 atoms): 600 to 1,347 s each on 32 vCPUs (AMD EPYC, Intel Xeon).", "relaxation with outer waters by B3LYP-D4 in C-PCM water, in PySCF, 6 runs (45 to 55 atoms): 387 to 2,263 s each on 16 vCPUs (AMD EPYC, Intel Xeon).", "vibrations with outer waters by B3LYP-D4 in C-PCM water, in PySCF, 17 runs (45 to 61 atoms): 1,292 to 2,504 s each on 32 vCPUs (AMD EPYC, Intel Xeon).", "def2-TZVPD single points in PySCF, in three functionals in SMD water, 6 runs (45 to 55 atoms): 629 to 1,349 s each on 16 vCPUs (AMD EPYC, Intel Xeon).", "relaxation of the likeliest forms by B3LYP-D4 in C-PCM water, in PySCF (28 atoms): 2,559 s on 16 vCPUs (AMD EPYC).", "relaxation with outer waters by B3LYP-D4 in C-PCM water, in PySCF (61 atoms): 2,304 s on 32 vCPUs (AMD EPYC).", "def2-TZVPD single points in PySCF, in three functionals in SMD water (61 atoms): 1,488 s on 32 vCPUs (AMD EPYC)."]}